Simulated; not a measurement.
{"reaction": "WMeCl5 → WCl5 + Me", "what": "Loss of Me from pentachloro(methyl)tungsten as a radical, in the gas", "ligands": {"Me": "methyl"}, "about": "Each species is calculated as one uncharged molecule in vacuum, in its lowest form found, whatever its form in a real solid, liquid or vapour. Molecules are chosen to fill series, and some have never been made.", "series": ["Loss of X from WCl5X as a radical, in the gas", "Loss of Me from WMeZ5 as a radical, in the gas"], "method": {"program": "The DFT code, in Gaussian basis sets, with all electrons and scalar relativity (X2C).", "structures": "Shapes, conformers and spins were searched with the learned potential OrbMol-v2. The lowest few of each spin were then relaxed in PBE0-D3(BJ), which also gave the harmonic vibrations. That used x2c-TZVPPall on C and H, and the energies' basis on other atoms.", "energies": "Single points on those structures, each with a search for lower electronic states, in x2c-TZVPPall (quadruple zeta from K on) with added diffuse functions, and with no counterpoise correction. Open shells are unrestricted, and so is a singlet where that lowers it. Each species has the spin that is lowest in ωB97M-V, which is the main method. ωB97M(2) is a double hybrid. Its second-order term can fail badly for a partly filled d shell, above all in the first row.", "CCSD(T)": "On restricted Hartree–Fock orbitals, in x2c-TZVPPall, plus MP2's change on going to x2c-QZVPPall with added diffuse functions. Hf to Hg instead have cc-pwCVTZ-PP and cc-pwCVQZ-PP, with core potentials. The valence is correlated, with any shells just under it, and the rest is frozen. It isn't extrapolated to a complete basis.", "thermal_terms": "An ideal gas at 1 bar, of rigid rotors with PBE0-D3(BJ)'s unscaled harmonic vibrations. The entropy of modes under about 100 cm⁻¹ is damped by Grimme's formula. Only one conformer counts, so entropies and free energies of floppy molecules are rough. All the methods share these terms, and the spin–orbit shift.", "charges_and_bond_orders": "Intrinsic charges and spin populations come from the DFT code's own form of intrinsic atomic orbitals, and bond orders are Wiberg–Mayer indices in similar orbitals.", "spin_orbit_coupling": "Its shift is that of self-consistent two-component PBE0, in a triple-zeta basis with spin–orbit core potentials on heavy atoms. A light degenerate radical has its first-order lowering instead, and a free F, Cl or Br atom has its hydride's shift plus that lowering (an atom's from the DFT code's built-in PBE atom)."}, "check_against_measurements": "On 30 measured transition metals' bond enthalpies (nearly all to F, Cl or methyl, and none of them to Zr or Hf), ωB97M-V is off by a mean of 18 kJ/mol (4.8%), and passes the marks that were set beforehand. Its changes between like molecules are 23% off, and 47 of the 49 clear ones have the right sign. The other methods' mean errors are PBE0-D3(BJ) 3.7%, r²SCAN-D4 6.2%, ωB97M(2) 5.3%, CCSD(T) 3.8% on 25. CCSD(T)'s leaves out 1 case with a free Cu atom or opposed spins, withheld by a rule made after this check showed that such values can be far off.", "check_of_the_search": "Of 139 random reactions that were searched again, with 2.5 times the effort and other random starts, 0 of 263 species and 2 of 32 saddles came out over 4 kJ/mol lower. The largest fall in a barrier was 41 kJ/mol (13%). The reaction enthalpies moved by a mean of 0.1 kJ/mol (0.04%). That leaves out 1 whose repeat hadn't ended.", "doubts": ["WCl5 has a degenerate ground state, whose spin–orbit lowering (about 13 kJ/mol to first order) is treated only roughly, and may be missed in part or wholly. Every method shares that error."], "products_less_reactants": {"enthalpy_at_298_K_kJ_per_mol": {"ωB97M-V": 84.8, "PBE0-D3(BJ)": 96.0, "r²SCAN-D4": 98.3, "ωB97M(2)": 104.6, "CCSD(T)": 97.8}, "agreement": "The 5 values agree on its sign. They span 20 kJ/mol, or 23% of ωB97M-V's.", "its_parts_kJ_per_mol": {"ωB97M-V electronic energy": 106.0, "spin–orbit shift": -8.4, "PBE0-D3(BJ) zero-point energy": -17.9, "heating to 298 K": 5.1}, "PBE0-D3(BJ)_entropy_at_298_K_J_per_mol_K": 153, "ωB97M-V_Gibbs_energy_at_1_bar_kJ_per_mol": {"298 K": 39, "500 K": 8, "700 K": -22}, "D3(BJ)_dispersion's_part_of_PBE0's_value_kJ_per_mol": 14.1}, "the_broken_bond_in_PBE0-D3(BJ)": {"ligand": "Me", "distances_Å": {"W–C": 2.144}, "bond_order": 0.85, "relaxed_force_constant_N_per_m": 174, "ligand's_intrinsic_charge_e": -0.17, "ligand's_Bader_charge_e": -0.22, "electronic_energy_to_part_the_unrelaxed_fragments_kJ_per_mol": 218, "their_relaxation_afterwards_kJ_per_mol": {"the rest": -74, "the ligand": -27}}, "ceilings_on_the_rate": {"method": "A rough ceiling, as no path was searched: the equilibrium constant, times the rate at which the two products would rejoin if every collision of hard spheres 5 Å across did so, and at most kT/h. A barrier to rejoining, a change of spin or the need to line up makes the real rate lower, perhaps by powers of ten. It's the forward rate alone, in the high-pressure limit, so a small molecule at a reactor's pressure can be far slower, and a surface far faster. The rates aren't checked against measurements, and an error of 10 kJ/mol changes one 8-fold at 300 °C. The methods share their entropies, whose error can be tenfold too, and isn't in the spread.", "200 °C": {"log10_of_the_rate_per_s": {"ωB97M-V": 8.6, "PBE0-D3(BJ)": 7.4, "r²SCAN-D4": 7.2, "ωB97M(2)": 6.5, "CCSD(T)": 7.2}, "spread_across_methods_in_powers_of_ten": 2.2, "in_ωB97M-V": {"set_by": "the products' parting", "ΔH_kJ_per_mol": 85, "log10_of_the_prefactor_of_exp(−ΔH/RT)_per_s": 18.0}}, "300 °C": {"log10_of_the_rate_per_s": {"ωB97M-V": 10.2, "PBE0-D3(BJ)": 9.2, "r²SCAN-D4": 9.0, "ωB97M(2)": 8.4, "CCSD(T)": 9.1}, "spread_across_methods_in_powers_of_ten": 1.8, "in_ωB97M-V": {"set_by": "the products' parting", "ΔH_kJ_per_mol": 84, "log10_of_the_prefactor_of_exp(−ΔH/RT)_per_s": 17.9}}, "400 °C": {"log10_of_the_rate_per_s": {"ωB97M-V": 11.3, "PBE0-D3(BJ)": 10.5, "r²SCAN-D4": 10.3, "ωB97M(2)": 9.8, "CCSD(T)": 10.3}, "spread_across_methods_in_powers_of_ten": 1.5, "in_ωB97M-V": {"set_by": "the products' parting", "ΔH_kJ_per_mol": 83, "log10_of_the_prefactor_of_exp(−ΔH/RT)_per_s": 17.8}}}, "species": [{"species": "WMeCl5", "name": "pentachloro(methyl)tungsten", "formula": "CH3Cl5W", "spin": "singlet", "starts_relaxed": {"by the learned potential": 16, "by DFT, until clearly higher": 1}, "in_PBE0-D3(BJ)": {"bonds_to_the_centre": [{"ligand": "Me", "count": 1, "distances_Å": {"W–C": 2.144}, "bond_order": 0.85, "relaxed_force_constant_N_per_m": 174, "ligand's_intrinsic_charge_e": -0.17}, {"ligand": "Cl", "count": 2, "distances_Å": {"W–Cl": 2.264}, "bond_order": 0.98, "relaxed_force_constant_N_per_m": 237, "ligand's_intrinsic_charge_e": -0.21}, {"ligand": "Cl", "count": 2, "distances_Å": {"W–Cl": 2.281}, "bond_order": 0.91, "relaxed_force_constant_N_per_m": 220, "ligand's_intrinsic_charge_e": -0.27}, {"ligand": "Cl", "count": 1, "distances_Å": {"W–Cl": 2.345}, "bond_order": 0.82, "relaxed_force_constant_N_per_m": 130, "ligand's_intrinsic_charge_e": -0.31}], "angles_degrees": {"C–W–Cl": [77, 83, 85, 105, 158], "Cl–W–Cl": [81, 86, 87, 92, 95, 96, 97, 99, 164, 178]}, "centre's_charge_e": {"intrinsic": 1.39, "Bader": 2.49}, "dipole_moment_D": 1.64, "highest_filled_level_eV": -8.19, "orbital_gap_eV": 3.46, "zero_point_energy_kJ_per_mol": 113.0, "entropy_at_298_K_J_per_mol_K": 448, "strongest_harmonic_infrared_bands_[cm⁻¹,km/mol]": [[312, 22], [342, 44], [381, 268], [399, 34], [492, 40]], "atoms_Å": "W 0.000 0.000 0.000; C 0.745 1.150 1.649; H 1.209 2.080 1.339; H 1.407 0.592 2.303; H -0.203 1.357 2.171; Cl -0.296 2.008 -1.003; Cl -2.262 -0.021 0.293; Cl 2.310 0.040 -0.398; Cl 0.071 -1.337 -1.850; Cl 0.089 -1.697 1.502"}}, {"species": "WCl5", "name": "tungsten pentachloride", "formula": "Cl5W", "spin": "doublet", "⟨S²⟩_in_ωB97M-V": 0.755, "starts_relaxed": {"by the learned potential": 16, "by DFT, until clearly higher": 6}, "in_PBE0-D3(BJ)": {"bonds_to_the_centre": [{"ligand": "Cl", "count": 2, "distances_Å": {"W–Cl": 2.3}, "bond_order": 0.88, "relaxed_force_constant_N_per_m": 226, "ligand's_intrinsic_charge_e": -0.32}, {"ligand": "Cl", "count": 2, "distances_Å": {"W–Cl": 2.233}, "bond_order": 1.04, "relaxed_force_constant_N_per_m": 250, "ligand's_intrinsic_charge_e": -0.21}, {"ligand": "Cl", "count": 1, "distances_Å": {"W–Cl": 2.219}, "bond_order": 1.07, "relaxed_force_constant_N_per_m": 264, "ligand's_intrinsic_charge_e": -0.18}], "angles_degrees": {"Cl–W–Cl": [89, 91, 116, 122, 177]}, "centre's_charge_e": {"intrinsic": 1.24, "Bader": 2.3}, "centre's_intrinsic_spin_population": 0.86, "dipole_moment_D": 0.67, "highest_filled_level_eV": -6.97, "orbital_gap_eV": 2.32, "zero_point_energy_kJ_per_mol": 17.0, "entropy_at_298_K_J_per_mol_K": 407, "strongest_harmonic_infrared_bands_[cm⁻¹,km/mol]": [[120, 22], [369, 156], [397, 149], [417, 9], [426, 81]], "atoms_Å": "W 0.000 0.000 0.000; Cl 0.737 0.326 -2.154; Cl -2.106 0.159 -0.725; Cl -0.787 -0.233 2.148; Cl 1.057 -1.947 0.122; Cl 0.979 1.917 0.596"}}, {"species": "Me", "name": "methyl radical", "formula": "CH3", "smiles": "[CH3]", "spin": "doublet", "⟨S²⟩_in_ωB97M-V": 0.753}], "run_times": ["search over shapes, conformers and spins, with the learned potential OrbMol-v2, 3 runs (4 to 10 atoms): 14 to 26 s each on 4 vCPUs (AMD EPYC).", "PBE0-D3(BJ) relaxations and vibrations, in the DFT code (10 atoms): 436 s on 8 vCPUs (AMD EPYC).", "single points in four functionals, with PBE0's charges and bond orders, in the DFT code (10 atoms): 225 s on 8 vCPUs (AMD EPYC).", "PBE0-D3(BJ) relaxations and vibrations, in the DFT code, 2 runs (4 to 6 atoms): 14 to 1,772 s each on 4 vCPUs (AMD EPYC, Intel Xeon).", "single points in four functionals, with PBE0's charges and bond orders, in the DFT code, 2 runs (4 to 6 atoms): 15 to 186 s each on 4 vCPUs (AMD EPYC).", "PBE0 single points without and with spin–orbit coupling, in the DFT code, 3 runs (4 to 10 atoms): 3 to 89 s each on 4 vCPUs (AMD EPYC).", "CCSD(T) in a triple-zeta basis, and MP2 in a quadruple-zeta one, in the DFT code, 2 runs (6 to 10 atoms): 293 to 639 s each on 16 vCPUs (AMD EPYC).", "CCSD(T) in a triple-zeta basis, and MP2 in a quadruple-zeta one, in the DFT code (4 atoms): 4 s on 4 vCPUs (AMD EPYC).", "PBE0-D3(BJ) single points of the two unrelaxed fragments, in the DFT code (6 atoms): 41 s on 4 vCPUs (AMD EPYC)."]}